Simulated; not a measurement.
{"material": "amorphous In₇₈Ge₂₂ oxide", "family": "amorphous oxide semiconductors", "design": {"base": "In", "second": "Ge", "second_percent": 22, "third": null, "third_percent": 0, "fourth": null, "fourth_percent": 0}, "nominal_atomic_percent": {"Ge": 8.43, "In": 29.89, "O": 61.69}, "method": "One cell of this glass, which learned potentials quenched from the melt and DFT then relaxed. One cell's values scatter about the glass's. Springs kept the hot anions from pairing. So fast a quench leaves more disorder than a real glass has, and the composition may really crystallise or unmix. VASP then calculated the cells in r²SCAN+rVV10 at one k-point, without spin. A cell counts as relaxed if no force is over 0.15 eV/Å. A learned potential proposes how the ions follow a strain or a field, and directions in which it slides are pinned. That can leave one cell's modulus a fifth too high. The moduli are Voigt's averages, an upper bound. Neighbours are counted within 1.32 times the cation's usual distance to its three nearest anions, and their means are over the cations. The mean bond length averages each kind of bond's median. The formation energy is from the elements' crystals and molecules, whose runs had their own cutoff and k-meshes, with no correction. The electrons' responses are plain r²SCAN's. ε∞ is from our DFT code, by perturbation theory on a 3×3×3 mesh, with the cells as VASP had relaxed them. The ions' part of κ is VASP's, with Born charges from a finite field at one k-point. The spectrum is VASP's, of independent electrons on a 3×3×3 mesh, with the empty bands raised by HSE06's shift. Tauc's line is fitted where α is 30,000 to 200,000 per cm, and no gap is given where it ends well below the cells' lowest transitions. The index is at 633 nm, from our DFT code's ε∞, with that spectrum's dispersion.", "check_against_measurements": {"summary": "Against measurements on dense films and bulk glasses of oxides and oxynitrides, this method's mean error, and its root-mean-square error in a change, were: density 1% low and 5% (45 cases); Young's modulus 18% low and 21% (29 cases); index 1% high and 3% (34 cases); dielectric constant κ 3% low and 37% (76 cases); Tauc gap 13% low and 23% (31 cases, and 1 with no value). Over amorphous materials of all sorts, they were 1% high and 2% for 50 bond lengths, and 1% high and 13% for 53 coordination numbers. No formation energy or thermal conductivity was compared. Those cases had ε∞ from VASP's finite field at one k-point, so the index and κ with our DFT code's ε∞ haven't been compared with measurements.", "properties": {"density": {"bar": "met", "least_change_taken_as_resolved": "12%"}, "Young's modulus": {"bar": "missed, with an error in a change of 21% (23% among films), against a bar of 11% and 64% for predicting no change", "least_change_taken_as_resolved": "26%"}, "refractive index": {"bar": "missed, with an error in a change of 4.1% among films, against a bar of 3.5% and 19% for predicting no change", "least_change_taken_as_resolved": "7%"}, "dielectric constant κ": {"bar": "missed, with an error in a change of 37% (45% among films), against a bar of 15% and 90% for predicting no change", "least_change_taken_as_resolved": "57%"}, "mean bond length": {"bar": "missed, with an error in a change of 2.7% among films, against a bar of 2% and 22% for predicting no change", "least_change_taken_as_resolved": "4%"}, "mean coordination number": {"bar": "missed, with an error in a change of 13% (15% among films), against a bar of 10% and 69% for predicting no change", "least_change_taken_as_resolved": "17%"}}}, "atoms_in_the_cell": {"Ge": 9, "In": 30, "O": 63}, "density_g_per_cm3": 6.313, "youngs_modulus_gpa": 103.013, "mean_coordination": 5.333, "mean_bond_length_angstrom": 2.088, "formation_energy_ev_per_atom": -1.786, "static_dielectric_constant": 13.676, "refractive_index": 2.088, "bulk_modulus_gpa": 91.979, "shear_modulus_gpa": 39.218, "electronic_dielectric_constant": 4.142, "hse06_gap_between_levels_at_gamma_ev": 2.576, "failures": [], "structure_from_the_learned_potential": {"cubic_cell_side_angstrom": 11.055, "positions_angstrom": {"Ge": [[0.457, 7.467, 2.481], [10.444, 7.23, 5.266], [7.013, 5.348, 1.238], [0.087, 2.788, 8.108], [4.741, 3.807, 4.602], [2.82, 7.334, 10.686], [7.727, 4.33, 9.393], [6.22, 8.585, 5.712], [10.833, 0.391, 3.957]], "In": [[3.569, 9.595, 3.765], [4.108, 7.971, 7.914], [1.861, 4.43, 2.223], [0.069, 5.629, 9.965], [2.624, 3.992, 7.361], [7.986, 2.369, 6.807], [9.972, 0.144, 9.339], [9.187, 10.925, 1.375], [1.469, 0.151, 6.442], [6.884, 10.537, 8.615], [10.744, 3.646, 4.921], [3.616, 10.747, 9.432], [7.124, 1.738, 0.118], [7.883, 5.412, 4.226], [0.706, 8.333, 8.072], [1.565, 10.294, 1.028], [7.418, 1.734, 3.651], [6.885, 8.536, 2.827], [9.866, 3.686, 1.198], [9.281, 8.11, 10.964], [1.816, 2.592, 10.577], [4.721, 3.842, 10.599], [9.254, 10.223, 6.119], [4.393, 6.563, 2.398], [5.669, 5.25, 7.16], [2.472, 6.222, 5.113], [8.271, 7.273, 7.923], [4.95, 0.338, 6.114], [6.005, 7.99, 10.655], [4.469, 1.457, 1.872]], "O": [[4.32, 6.953, 9.813], [9.997, 2.889, 6.836], [1.577, 1.936, 7.589], [3.238, 10.943, 2.245], [9.311, 4.602, 10.265], [7.773, 8.629, 9.449], [5.778, 9.693, 4.189], [6.206, 7.304, 7.171], [3.136, 0.097, 5.188], [6.59, 6.345, 2.739], [8.37, 9.075, 1.556], [6.072, 4.869, 5.152], [6.554, 0.775, 2.024], [10.126, 7.331, 9.098], [2.521, 9.483, 7.954], [0.513, 1.621, 4.923], [0.948, 7.383, 6.105], [3.078, 3.031, 1.23], [1.569, 8.801, 2.497], [5.079, 0.629, 8.145], [0.711, 4.2, 0.346], [8.069, 0.103, 10.361], [7.091, 3.858, 0.08], [3.605, 4.839, 3.691], [7.374, 7.643, 4.742], [1.662, 6.913, 9.418], [5.223, 9.408, 9.358], [9.743, 5.621, 5.196], [8.021, 5.213, 7.812], [9.035, 0.246, 4.122], [2.143, 0.585, 10.542], [2.746, 9.063, 10.827], [10.811, 2.032, 9.668], [0.059, 0.252, 2.248], [8.375, 4.73, 2.227], [0.696, 4.391, 8.389], [10.809, 7.018, 0.92], [10.546, 9.975, 10.972], [8.647, 0.473, 7.668], [8.445, 3.258, 4.729], [3.749, 7.57, 4.112], [8.856, 1.902, 1.405], [2.695, 6.354, 1.073], [3.126, 3.63, 9.352], [5.917, 4.764, 9.124], [5.064, 1.753, 10.898], [9.524, 8.135, 6.473], [7.656, 2.653, 8.855], [7.538, 6.609, 0.084], [1.529, 4.421, 5.637], [5.321, 2.63, 3.474], [7.254, 9.699, 6.634], [4.313, 3.296, 6.233], [1.177, 6.117, 3.343], [5.237, 8.334, 1.498], [5.222, 5.145, 1.067], [4.632, 9.156, 6.296], [0.074, 3.546, 2.875], [6.646, 1.351, 5.604], [0.143, 10.117, 5.089], [10.977, 10.271, 7.743], [3.637, 6.029, 6.982], [10.204, 7.873, 3.645]]}}, "structure_relaxed_by_dft": {"cubic_cell_side_angstrom": 11.033, "positions_angstrom": {"Ge": [[0.451, 7.445, 2.472], [10.42, 7.227, 5.258], [7.007, 5.343, 1.237], [0.078, 2.776, 8.103], [4.743, 3.797, 4.587], [2.819, 7.323, 10.673], [7.707, 4.309, 9.386], [6.199, 8.54, 5.709], [10.838, 0.387, 3.957]], "In": [[3.533, 9.567, 3.744], [4.084, 7.961, 7.916], [1.864, 4.413, 2.231], [0.073, 5.626, 9.959], [2.61, 3.987, 7.354], [7.957, 2.386, 6.797], [9.947, 0.143, 9.321], [9.175, 10.899, 1.385], [1.499, 0.128, 6.455], [6.871, 10.52, 8.592], [10.722, 3.634, 4.915], [3.632, 10.788, 9.403], [7.101, 1.716, 0.108], [7.881, 5.408, 4.216], [0.705, 8.329, 8.064], [1.555, 10.273, 1.011], [7.423, 1.737, 3.619], [6.865, 8.54, 2.826], [9.85, 3.671, 1.198], [9.252, 8.094, 10.929], [1.805, 2.591, 10.559], [4.704, 3.832, 10.585], [9.224, 10.211, 6.103], [4.388, 6.546, 2.399], [5.642, 5.22, 7.147], [2.47, 6.212, 5.113], [8.26, 7.217, 7.906], [4.991, 0.285, 6.05], [5.992, 7.993, 10.637], [4.459, 1.445, 1.859]], "O": [[4.324, 6.931, 9.801], [9.973, 2.858, 6.823], [1.578, 1.928, 7.598], [3.22, 10.92, 2.226], [9.291, 4.591, 10.246], [7.759, 8.613, 9.406], [5.749, 9.687, 4.19], [6.205, 7.273, 7.168], [3.139, 0.095, 5.165], [6.581, 6.349, 2.733], [8.353, 9.052, 1.55], [6.064, 4.879, 5.13], [6.534, 0.742, 2.01], [10.105, 7.306, 9.077], [2.509, 9.509, 7.938], [0.534, 1.62, 4.928], [0.952, 7.382, 6.097], [3.086, 3.028, 1.223], [1.559, 8.789, 2.499], [5.077, 0.635, 8.083], [0.716, 4.198, 0.353], [8.062, 0.081, 10.356], [7.073, 3.831, 0.103], [3.596, 4.828, 3.683], [7.377, 7.632, 4.731], [1.669, 6.905, 9.389], [5.202, 9.408, 9.345], [9.727, 5.613, 5.212], [8.004, 5.152, 7.772], [9.03, 0.243, 4.105], [2.125, 0.59, 10.509], [2.739, 9.054, 10.797], [10.769, 2.034, 9.675], [0.073, 0.262, 2.238], [8.386, 4.748, 2.221], [0.681, 4.389, 8.375], [10.775, 6.99, 0.91], [10.536, 9.94, 10.951], [8.622, 0.481, 7.651], [8.437, 3.267, 4.702], [3.738, 7.552, 4.1], [8.822, 1.9, 1.434], [2.674, 6.339, 1.082], [3.116, 3.627, 9.335], [5.907, 4.759, 9.118], [5.034, 1.717, 10.846], [9.496, 8.129, 6.471], [7.631, 2.624, 8.858], [7.522, 6.596, 0.064], [1.528, 4.41, 5.627], [5.327, 2.634, 3.439], [7.204, 9.709, 6.599], [4.322, 3.32, 6.236], [1.161, 6.098, 3.35], [5.216, 8.333, 1.499], [5.21, 5.142, 1.065], [4.596, 9.098, 6.279], [0.081, 3.525, 2.872], [6.64, 1.385, 5.566], [0.161, 10.082, 5.085], [10.945, 10.251, 7.733], [3.619, 6.023, 6.981], [10.163, 7.859, 3.629]]}}, "run_times": ["r²SCAN response to a field in our DFT code, 4 runs (99 to 102 atoms): 27 to 30 s each on one H100."]}